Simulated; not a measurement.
{"formula": "Co2Fe3V(PO4)6", "space_group": "P1", "property": "band gap and magnetic moments under pressure", "method": {"name": "r²SCAN+U (U = 2.3 eV on Co, 2.5 eV on Fe and 1 eV on V), from cells of slightly less and more volume with the shape and atoms relaxed, at 0 K", "program": "dft", "known_error": "In our tests of r²SCAN on nine mostly stiff crystals without moments, the gap's dE/d ln V was on average 1.0 eV from the measured one and its dE/dP 7 meV per GPa, though a soft crystal's error per GPa can be many times that, and those tests say nothing of a magnet's slopes."}, "notes": ["The remaining notes are on the crystal's structure and ground state.", "In our tests on oxides, the gap in r²SCAN with a U missed measured ones by 0.5 eV on average, and was about as often too wide as too narrow.", "r²SCAN+U can choose the wrong magnetic order, or give one to a crystal that really has none.", "With a U, an order of the d orbitals can distort a crystal far more than it really does."], "caution": "The crystal's structure or ground state is in some doubt; see the notes after the results.", "values": {"gap_slope_with_pressure_meV_per_GPa": -22.8, "gap_slope_with_log_volume_eV": 3.22, "least_direct_gap_slope_with_log_volume_eV": 3.17, "log_moment_slope_with_log_volume": 0.04, "hydrostatic_bulk_modulus_GPa": 142}, "structure": {"cell": {"a": 8.4, "b": 8.422, "c": 8.424, "alpha": 60.92, "beta": 60.97, "gamma": 60.97}, "sites": [["Co", "1a", 0, 0, 0], ["Co", "1a", 0.4994, 0.498, 0.498], ["Fe", "1a", 0.1409, 0.1416, 0.1409], ["Fe", "1a", 0.6425, 0.6435, 0.6426], ["Fe", "1a", 0.8548, 0.854, 0.8539], ["V", "1a", 0.3534, 0.3527, 0.3513], ["P", "1a", 0.0447, 0.7446, 0.4532], ["P", "1a", 0.2453, 0.5434, 0.9519], ["P", "1a", 0.4541, 0.0453, 0.744], ["P", "1a", 0.543, 0.9525, 0.2454], ["P", "1a", 0.7447, 0.4542, 0.0442], ["P", "1a", 0.9531, 0.2451, 0.5432], ["O", "1a", 0.0013, 0.1715, 0.3899], ["O", "1a", 0.0138, 0.7998, 0.6152], ["O", "1a", 0.0576, 0.9061, 0.2575], ["O", "1a", 0.0899, 0.7393, 0.9503], ["O", "1a", 0.1227, 0.3189, 0.4837], ["O", "1a", 0.1718, 0.3902, 0.9988], ["O", "1a", 0.247, 0.5819, 0.428], ["O", "1a", 0.257, 0.0599, 0.9038], ["O", "1a", 0.3178, 0.4832, 0.1225], ["O", "1a", 0.3906, 0.0002, 0.1701], ["O", "1a", 0.4085, 0.5544, 0.7596], ["O", "1a", 0.4309, 0.2464, 0.5797], ["O", "1a", 0.4826, 0.1227, 0.3181], ["O", "1a", 0.4986, 0.8915, 0.6711], ["O", "1a", 0.5522, 0.76, 0.4087], ["O", "1a", 0.5804, 0.4286, 0.2453], ["O", "1a", 0.6153, 0.015, 0.8006], ["O", "1a", 0.6721, 0.4984, 0.8901], ["O", "1a", 0.7404, 0.9498, 0.0914], ["O", "1a", 0.7593, 0.4073, 0.5542], ["O", "1a", 0.7991, 0.6158, 0.0157], ["O", "1a", 0.8913, 0.6712, 0.4966], ["O", "1a", 0.9052, 0.2583, 0.0586], ["O", "1a", 0.9517, 0.0897, 0.7394]], "relaxed_in": "r²SCAN+U (U = 2.3 eV on Co, 2.5 eV on Fe and 1 eV on V)", "starting_structure": "a calculated one from the Materials Project"}, "ground_state": {"method": "r²SCAN+U", "program": "dft", "energy_above_hull_meV_per_atom": 28, "band_gap_eV": 1.36, "magnetic_order": "ferrimagnetic", "kind_of_order_is_decided_in_this_method": false}, "notes_on_the_results": {"notes": ["With 2% less and more volume (steps of 0.02 in ln V), and the shape and atoms relaxed, in the same magnetic order, the pressure changes by +2.95 and −2.71 GPa, which is a bulk modulus of 142 GPa. Each 1% of volume changes a by 0.38%, b by 0.38% and c by 0.39%, and the angles too.", "The r²SCAN+U gap changes by −67 meV when squeezed and by +62 meV when stretched, so dE/d ln V is 3.22 eV and dE/dP is −22.8 meV per GPa.", "The least direct gap changes by −67 meV when squeezed and by +60 meV when stretched, so its dE/d ln V is 3.17 eV and its dE/dP is −22.4 meV per GPa.", "The integral of the spin density's size, which is 0.57 μB per atom, changes by −0.08% when squeezed and by +0.08% when stretched, so d ln m/d ln V is 0.04. The net moment doesn't change.", "The remaining notes are on the crystal's structure and ground state.", "The crystal's structure is within 0.1 Å of space group R3.", "The crystal's relaxation began in space group R3 with 36 atoms in the primitive cell, and didn't keep that symmetry.", "The magnetic order is undecided, since the lowest states are too close to rank with confidence."]}, "run_times": {"this_property": ["r²SCAN+U relaxation in a fixed cell, 9 runs (36 atoms, 5×5×5 k-mesh, spin-polarised): from 5.4 min (5 steps) to 48 min (9 steps) on 16 vCPUs, summing to 2.1 h.", "r²SCAN+U single point with band energies, 3 runs (36 atoms, 5×5×5 k-mesh, bands at 52 k-points, spin-polarised): 1.8 to 4.5 min each on 16 vCPUs, summing to 8.6 min.", "Together these used 36 vCPU-hours."]}}